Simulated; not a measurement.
{"formula": "ZnNi3O7", "space_group": "R-3", "property": "large polarons", "method": {"name": "r²SCAN+U (U = 2.4 eV on Ni), by Fröhlich's model and Feynman's solution of it, from the band masses, the Born charges and the vibrations at Γ", "program": "dft", "known_error": "In our tests on six simple semiconductors and halides, the electrons' coupling lay within 20% of the value that follows from measurements in five (listed by Devreese, arXiv:cond-mat/0004497) and was half of it in CuCl (whose measured phonon we took from memory), and holes, edges of d or f bands and compounds of Pb, Bi or Po weren't tested."}, "notes": ["Masses are in electron masses, at the polar phonons' energy from each band edge, and α is the Fröhlich coupling. The model leaves out short-range forces, which can trap a carrier whatever its α.", "Here k is in the reciprocal vectors of the cell that is given.", "The remaining notes are on the crystal's structure and ground state.", "In a compound of low-spin Fe, Co or Ni without moments, the gap in r²SCAN+U can be too wide as well as too narrow."], "caution": "Some of these results are doubtful; see the notes after them.", "values": {"electron_frohlich_coupling": 0.649, "electron_polaron_binding_meV": 36, "electron_polaron_mass_m_e": 2.1, "hole_frohlich_coupling": null, "hole_polaron_binding_meV": null, "hole_polaron_mass_m_e": null, "mean_longitudinal_polar_phonon_meV": 56}, "structure": {"cell": {"a": 7.372, "c": 14.058}, "sites": [["Zn", "6c", 0, 0, 0.1249], ["Ni", "18f", 0.0474, 0.2403, 0.6663], ["O", "6c", 0, 0, 0.2645], ["O", "18f", 0.0453, 0.2378, 0.4007], ["O", "18f", 0.0533, 0.2643, 0.927]], "relaxed_in": "r²SCAN+U (U = 2.4 eV on Ni)", "starting_structure": "a guess, made by putting other elements into another crystal's structure, and relaxing or resizing it with learned potentials"}, "ground_state": {"method": "r²SCAN+U", "program": "dft", "energy_above_hull_meV_per_atom": 118, "magnetic_order": "none"}, "notes_on_the_results": {"notes": ["ε∞ is 8.87 and ε₀ is 12.0, and 1/ε∞ − 1/ε₀, as a mean over directions, is 0.0313. The longitudinal polar modes that screen most lie between 23 and 89 meV. One mean stands for them only roughly.", "Electrons, at a point near k = (0.29, 0.1, 0.06): the conductivity mass is 1.8, and α uses ⟨√m⟩² = 1.6. Summed over the polar modes, α is 0.65, and with a mean phonon of 55 meV the length √(ħ/2mω) is 6.6 Å. The polaron is bound by 36.2 meV, and its mass is 2.1.", "Holes, at the zone-boundary point k = (0, 0.5, 1): the conductivity mass is 23, and α uses ⟨√m⟩² = 18. Summed over the polar modes, α is 2.13, and with a mean phonon of 57 meV the length √(ħ/2mω) is 1.9 Å. The polaron is bound by 124 meV, and its mass is 37. With the band's anisotropy, the coupling adds to the polaron's mass, to first order, as α = 2.43 would in a round band. By direction and band, the masses run from about 6.0 to 49 or more, so one mass stands for them only roughly. The polaron's binding and mass are unsure, and α is rough, since the length is too short for a model that treats the crystal as a continuum. Many carriers would lie further from the edge than the band was followed, so the conductivity mass and the polaron's mass are rough. None of these numbers for the holes counts as a value, since in some directions their band turns back short of the energy at which its mass is fitted, so that the fitted masses jump from one direction to the next, and since in r²SCAN+U another valley at Γ, or a flat stretch of the band, lies within 0.05 eV of their edge, and the model leaves that out.", "Each band within 0.12 eV of an edge is calculated out to 0.4 Å⁻¹ from it, and interpolated smoothly between the calculated directions. The conductivity mass is from the carriers' mean squared speed in those bands, by Boltzmann's weights. Their kT is set to two fifths of the phonons' energy, so that a parabolic band's current would be carried at that energy.", "For the coupling and the range of masses, a band is taken as a parabola in each direction, which understates α and the polaron's mass where it flattens further out. Where it doesn't reach the phonons' energy, the parabola is fitted where it comes nearest to that, and is rough. In the coupling, a split-off band counts by its Boltzmann factor at 300 K, or is left out if it's over 0.04 eV away and flat in some direction. A polaron's mass is the conductivity mass times the factor that Feynman's whole solution gives for the ellipsoid that best fits its band.", "With so narrow a calculated gap, ε∞ and a light band's mass can be far off, and the polarons' values with them."]}, "run_times": {"this_property": ["r²SCAN+U DFPT Γ-point phonons, permittivity and Born charges with their ground state (22 atoms, 5×5×5 k-mesh, 6×6×6 k-mesh for the field's response in a reduced basis): 28 min on 16 vCPUs (AMD EPYC).", "r²SCAN+U single point with band energies, 6 runs (22 atoms, 175 k-points): from 6 s (bands at 1 k-point) to 32 s (bands at 393 k-points) on 16 vCPUs (AMD EPYC), summing to 75 s.", "Together these used 7.9 vCPU-hours."]}}